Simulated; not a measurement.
{"formula": "AuAlSe2", "space_group": "C2", "property": "one free layer's structure and bands, and the energy to peel it off the crystal", "method": {"name": "r²SCAN+rVV10, with HSE06 for the gap that is marked so", "program": "dft", "known_error": "In our tests its exfoliation energies lay within the wide scatter of measurements for three crystals and 35% under the one measurement for a fourth, the gaps of 11 monolayers were on average a fifth narrower than tunnelling spectra give on a substrate (which itself narrows them), and the ionisation energies of three dichalcogenides were within 0.15 eV of the usual values on a substrate, so that with the narrow gaps their affinities came out 0.4 to 0.6 eV too large, while wide-gap BN's ionisation energy was 1.5 eV too small. Those tests were all without HSE06."}, "notes": ["X lies along the layer's a, and Y along its b.", "The layer's other figures leave out spin–orbit coupling.", "The layer was relaxed with about 14 Å of vacuum between its images, keeping its symmetry, and wasn't tested for distortions or unstable vibrations. Its cell is converged to about 0.3% by its stress, with any steps made between relaxations in fixed cells.", "The space group and the ground state are the bulk crystal's, as are the sizes of the errors in the later notes, though their warnings about the method hold for the layer too.", "The remaining notes are on the crystal's structure and ground state.", "The gap in r²SCAN+rVV10 is typically 20 to 30% too narrow, by our tests."], "caution": "Some of these results are doubtful; see the notes after them.", "values": {"exfoliation_energy_meV_per_Å2": 21.2, "exfoliation_energy_meV_per_atom": 69, "layer_band_gap_eV": 2.47, "layer_gap_is_direct": false, "layer_least_direct_gap_eV": 2.63, "layer_valence_top_at": "Γ", "layer_conduction_bottom_at": "Y", "layer_band_gap_hse06_eV": 2.84, "layer_band_gap_with_spin_orbit_eV": 2.4, "layer_ionisation_energy_eV": 5.72, "layer_electron_affinity_eV": 3.25, "layer_magnetic_order": "none", "layer_thickness_between_outermost_nuclei_Å": 5.49, "layer_strain_when_freed_percent": {"least": 0.1, "greatest": 0.7}, "layer_spacing_in_the_crystal_Å": 7.49, "shortest_contact_between_layers_Å": 3.59}, "structure": {"free_layer": {"layer_group_in_its_standard_setting": "p211", "cell": {"a": 3.935, "b": 6.623, "gamma": 90.0}, "columns": ["element", "x", "y", "height_Å"], "atoms": [["Au", 0.994, 0.0169, -1.682], ["Au", 0.994, 0.9831, 1.682], ["Al", 0.7019, 0.6442, -1.383], ["Al", 0.7019, 0.3558, 1.383], ["Se", 0.201, 0.7094, -2.744], ["Se", 0.6048, 0.2813, -0.952], ["Se", 0.6048, 0.7187, 0.952], ["Se", 0.201, 0.2906, 2.744]], "relaxed_in": "r²SCAN+rVV10"}, "bulk_crystal": {"cell": {"a": 14.984, "b": 3.93, "c": 6.578, "beta": 91.13}, "sites": [["Au", "4c", 0.1166, 0, 0.022], ["Al", "4c", 0.0939, 0.2883, 0.6459], ["Se", "4c", 0.0614, 0.3864, 0.2815], ["Se", "4c", 0.1857, 0.7887, 0.7143]], "relaxed_in": "r²SCAN+rVV10", "starting_structure": "a calculated one from the Alexandria database"}}, "ground_state": {"method": "r²SCAN+rVV10", "program": "dft", "energy_above_hull_meV_per_atom": 75, "magnetic_order": "none"}, "notes_on_the_results": {"notes": ["Where the edges lie is less sure than the gap, since other valleys may come close.", "In HSE06, by the DFT code, at the same positions and without spin–orbit coupling, the layer's gap is 2.84 eV, indirect by 0.20 eV. The crystal's gap in HSE06 is 2.47 eV.", "In the DFT code's r²SCAN+rVV10, the layer's gap is 2.40 eV with spin–orbit coupling and 2.47 eV without.", "The shortest contact between the crystal's layers is Au–Se, which may be partly a chemical bond, unlike those in the van der Waals crystals of our tests.", "The remaining notes are on the crystal's structure and ground state.", "The crystal's relaxation began in space group P1 with 8 atoms in the primitive cell, and ended within 0.03 Å of the higher symmetry of space group C2.", "Another structure of this formula, one built by analogy with a form of AuAlTe₂, in space group Ibam, lies 74 meV per atom below the crystal."]}, "run_times": {"this_property": ["r²SCAN+rVV10 single point, 8 runs (8 atoms): from 16 s to 29 s (both of those: 24 k-points, cell with vacuum) on 4 vCPUs (Intel Xeon), summing to 2.9 min.", "r²SCAN+rVV10 relaxation in a fixed cell, 4 runs (8 atoms, 24 k-points, cell with vacuum): from 11 s to 16 s (both of those: 5 steps) on 16 vCPUs, summing to 52 s.", "r²SCAN+rVV10 single point with band energies, 4 runs (8 atoms): from 17 s (24 k-points, bands at 51 k-points, cell with vacuum) to 22 s (18 k-points, bands at 49 k-points) on 16 vCPUs, summing to 82 s.", "r²SCAN+rVV10 single point with band energies, 4 runs (8 atoms, bands at 17 k-points): from 23 s (18 k-points) to 33 s (24 k-points, cell with vacuum) on 4 vCPUs (Intel Xeon), summing to 1.9 min.", "HSE06 single point with band energies, 2 runs (8 atoms): 28 s (18 k-points, bands at 3 k-points, cell with vacuum) and 36 s (54 k-points, bands at 4 k-points) on 16 vCPUs.", "r²SCAN+rVV10+SOC single point with band energies (8 atoms, 15 k-points, bands at 12 k-points, cell with vacuum): 18 s on 16 vCPUs (Intel Xeon).", "Together these used 77 vCPU-minutes."]}}